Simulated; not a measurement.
{"formula": "EuPdSbO6", "space_group": "P-31c", "property": "magnetic ordering temperature, exchange couplings and magnons", "method": {"name": "r²SCAN+U (U = 5.4 eV on Eu) linear response, with a classical Monte Carlo", "program": "The DFT code and UppASD 6.0.2", "known_error": "Our tests had too few crystals with such spins to give its error."}, "notes": ["These values belong to the calculated collinear order, which may well not be the real one, and another order would have others.", "The spins are turned slightly, with all the electrons free to relax, and the energy is mapped on E = −Σ J e·e over pairs of unit vectors, so a positive J favours parallel spins.", "The response is on a k-mesh of 24 points, with 732 empty bands and a smearing of 0.05 eV.", "The Curie–Weiss temperature is much rougher than an ordering temperature, and can have the wrong sign where couplings compete.", "With the same couplings, quantum spins S would have mean-field and Curie–Weiss temperatures (S + 1)/S times as large as these classical ones.", "The model leaves out the spins' dipolar energy, which matters where they order at a few kelvin.", "With a U the couplings and magnons may still be too strong. Classical spins order too low, which can hide that in the temperature.", "The values leave out spin–orbit coupling.", "The remaining notes are on the crystal's structure and ground state.", "r²SCAN puts Eu's filled 4f levels too high, which narrows the gap of a compound of divalent Eu or closes it, and its volume can be 5% too small. It also binds trivalent Eu too weakly, by about 0.6 eV for each Eu atom beyond its usual error, in our test against measurement.", "Beside the open 4f shell of trivalent Ce, Eu or Yb, the gap in r²SCAN usually opens at the 4f levels, and was 4 to 8 times too narrow in our tests on five oxides.", "r²SCAN can choose the wrong magnetic order, or give one to a crystal that really has none."], "caution": "Some of these results are doubtful; see the notes after them.", "values": {"curie_temperature_K": null}, "structure": {"cell": {"a": 5.204, "c": 10.031}, "sites": [["Eu", "2b", 0, 0, 0], ["Pd", "2c", "1/3", "2/3", 0.25], ["Sb", "2d", "2/3", "1/3", 0.25], ["O", "12i", 0.0008, 0.3622, 0.6408]], "relaxed_in": "r²SCAN", "starting_structure": "a guess, made by putting other elements into another crystal's structure, and relaxing or resizing it with learned potentials"}, "ground_state": {"method": "r²SCAN", "program": "dft", "energy_above_hull_meV_per_atom": 0, "magnetic_order": "ferromagnetic", "kind_of_order_is_decided_in_this_method": false}, "notes_on_the_results": {"notes": ["None of the figures below is given as a value, since its Eu has the moment of the trivalent ion, whose real orbital moment cancels its spin, so that the real crystal may lack the model's spins on Eu.", "In this calculation it is an insulator. Its spins are Eu 6.00 μB, with what they induce around them.", "The chief couplings in meV, each with the first atom's number of such neighbours: Eu–Eu 0.00 (2 at 5.02 Å), +0.02 (6 at 5.20 Å).", "All of one atom's couplings add up to: Eu +0.05 meV. The model fades them out between 7 and 14 Å, and each sum is of the faded ones, though the chief couplings are given whole. Couplings that aren't listed change these sums markedly. Pairs that the crystal's symmetry relates have different couplings in this order, which no Heisenberg model on a rigid lattice would give. One cause may be that the order strains the cell, so that the pairs' lengths differ from those listed by up to 0.02 Å. The couplings are therefore averaged, and then add up to: Eu +0.05 meV.", "Cooled in UppASD, the model ends in another collinear order, 0.08 meV per spin below this order. That gain is 75.9% of the cooled state's energy. In that state the Eu–Eu pairs at 5.02 Å that are parallel in this order have a mean cosine of −1.00, and the Eu–Eu pairs at 7.23 Å that are parallel in this order have a mean cosine of −1.00. That is for the averaged couplings. With those that were calculated, a small turn lowers this order's energy markedly, so a canted state or another order may lie lower.", "In a classical Monte Carlo (UppASD) the cooled state orders at 0.69 K, against 0.84 K in mean field. That state isn't the collinear order that was calculated. Couplings from small turns may not hold so far from the calculated order, so they suggest only that turning some spins would lower it. The Curie–Weiss temperature is +0.20 K for these classical spins.", "In our tests this response put near neighbours' couplings up to about 4 meV too far in favour of the order that it started from. With couplings as weak as these, that can decide whether the order is stable, and raise its temperature and its magnons' energies and speeds.", "The remaining notes are on the crystal's structure and ground state.", "Its Eu has a moment of about 6 μB, which marks it as trivalent, or nearly so. The real trivalent ion has no moment in its ground state, since its orbital moment, which is left out here, cancels its spin. r²SCAN also puts its one empty majority-spin 4f level at or just above the Fermi level, which closes any real gap or makes it far too narrow.", "A distortion to a lower symmetry strains the crystal by up to 0.3% and shifts atoms by up to 0.01 Å, which is averaged out in the structure that is given."]}, "run_times": {"this_property": ["r²SCAN+U single point (72 atoms, 3×3×3 k-mesh, spin-polarised, light settings): 22 s on 16 vCPUs (AMD EPYC).", "r²SCAN+U single point with exchange couplings (72 atoms, 24 k-points, spin-polarised): 75 min on 32 vCPUs (Intel Xeon).", "UppASD, classical Heisenberg Monte Carlo temperature scan with the model's ground state (8 spins and 376 couplings per cell, supercells of some thousands of spins): 24 s on 16 vCPUs (Intel Xeon).", "Together these used 40 vCPU-hours."]}}